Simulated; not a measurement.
{"formula": "Cs2SiTe2S", "space_group": "C2/m", "property": "band gap", "method": {"name": "HSE06, without phonons or spin–orbit coupling, but for the values that name the coupling", "program": "dft", "known_error": "In our tests on 150 semiconductors to which it gave 1 to 4 eV, HSE06 missed the measured gap by 0.3 eV on average, and was up to about 1 eV too narrow in ionic ones."}, "notes": ["The change that spin–orbit coupling makes to the gap is from HSE06 made self-consistent with it.", "In our tests on 16 gaps under 4 eV, HSE06 with the coupling was 0.2 eV narrower than measured on average, and it can be 1 eV narrower in an ionic crystal.", "Coordinates of k are in the reciprocal axes of the conventional cell."], "values": {"band_gap_eV": 2.84, "gap_type": "direct", "valence_top_at": "zone-boundary point k = (1, 0, −0.5)", "conduction_bottom_at": "zone-boundary point k = (1, 0, −0.5)", "least_direct_gap_eV": 2.84, "band_gap_with_spin_orbit_eV": 2.71, "least_direct_gap_with_spin_orbit_eV": 2.71}, "structure": {"cell": {"a": 14.956, "b": 7.602, "c": 10.806, "beta": 127.55}, "sites": [["Cs", "4i", 0.0794, 0, 0.3371], ["Cs", "4i", 0.2755, 0, 0.1712], ["Si", "4i", 0.397, 0, 0.8333], ["Te", "4i", 0.2069, 0, 0.7638], ["Te", "4i", 0.4046, 0, 0.6128], ["S", "4g", 0, 0.2864, 0]], "relaxed_in": "r²SCAN+rVV10", "starting_structure": "a calculated one from the Open Quantum Materials Database"}, "ground_state": {"method": "r²SCAN+rVV10", "program": "dft", "energy_above_hull_meV_per_atom": 0, "band_gap_eV": 2.32, "band_gap_with_spin_orbit_eV": 2.21, "magnetic_order": "none"}, "run_times": {"this_property": ["HSE06 single point with band energies (12 atoms, 3×3×3 k-mesh, bands at 5 k-points): 29 s on 16 vCPUs (Intel Xeon).", "HSE06 single point (12 atoms, 12 k-points): 12 s on 16 vCPUs (Intel Xeon).", "HSE06+SOC single point (12 atoms, 12 k-points): 46 s on 16 vCPUs (Intel Xeon).", "Together these used 23 vCPU-minutes."]}}